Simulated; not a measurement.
{"formula": "CsLa2CuTeS3", "space_group": "Cmcm", "property": "electric field gradients and quadrupole couplings", "method": {"name": "r²SCAN+rVV10", "program": "dft", "known_error": "In our tests on 74 crystals, 83 quadrupole couplings of various elements lay typically 10% from the measured ones, and within 25% four times in five, though small ones can be far off."}, "notes": ["The gradients are for atoms at rest. Vzz is the tensor's principal value of largest size. A coupling is the size of eQVzz/h, for the isotope's tabulated quadrupole moment Q (Stone, IAEA, INDC(NDS)-0833, 2021). A site's number counts its element's sites in the structure's order.", "Spin–orbit coupling is left out, which can move the gradients at and beside Te. In our tests it moved some heavy elements' by next to nothing, and Bi's in Bi₂Se₃ by over half.", "The remaining notes are on the crystal's structure and ground state.", "r²SCAN+rVV10 puts Cu's and Ag's filled d levels too high, so such a compound's gap is typically 0.6 to 1.1 eV too narrow, and can close."], "caution": "Some of these results are doubtful; see the notes after them.", "structure": {"cell": {"a": 4.317, "b": 15.162, "c": 14.371}, "sites": [["Cs", "4c", 0, 0.0964, 0.25], ["La", "8f", 0, 0.3528, 0.0654], ["Cu", "4c", 0, 0.8238, 0.25], ["Te", "4a", 0, 0, 0], ["S", "4c", 0, 0.4058, 0.25], ["S", "8f", 0, 0.2606, 0.6137]], "relaxed_in": "r²SCAN+rVV10", "starting_structure": "a calculated one from the Open Quantum Materials Database"}, "values": {"sites": {"Cs": {"Vzz_1e21_V_per_m2": 5.46, "asymmetry": 0.03, "isotope": "133Cs", "quadrupole_coupling_size_MHz": 0.453, "highest_NQR_line_MHz": 0.097}, "La": {"Vzz_1e21_V_per_m2": 4.0, "asymmetry": 0.73, "isotope": "139La", "quadrupole_coupling_size_MHz": 19.9, "highest_NQR_line_MHz": 4.03}, "Cu": {"Vzz_1e21_V_per_m2": -1.16, "asymmetry": 0.91, "Vzz_axis": "along a", "isotope": "63Cu", "quadrupole_coupling_size_MHz": 6.2, "highest_NQR_line_MHz": 3.5}, "Te": {"Vzz_1e21_V_per_m2": -2.46, "asymmetry": 0.23}, "S1": {"Vzz_1e21_V_per_m2": 7.26, "asymmetry": 0.64, "isotope": "33S", "quadrupole_coupling_size_MHz": 12.2, "highest_NQR_line_MHz": 6.5}, "S2": {"Vzz_1e21_V_per_m2": 3.6, "asymmetry": 0.41, "isotope": "33S", "quadrupole_coupling_size_MHz": 6.05, "highest_NQR_line_MHz": 3.11}}}, "ground_state": {"method": "r²SCAN+rVV10", "program": "dft", "energy_above_hull_meV_per_atom": 12, "magnetic_order": "none"}, "notes_on_the_results": {"notes": ["By Löwdin's projections, Cu's d orbitals hold 9.78 electrons, and dxy + dx²−y² − (dxz + dyz)/2 − dz² is −0.03, with z along the axis of Vzz. These counts move charge from anions to cations, so they compare only between sites with like neighbours, and to about 0.03 electron. A positive imbalance makes Vzz more positive, but uneven p orbitals, which aren't counted, often outweigh it.", "Where the asymmetry is near 1, Vzz's sign and axis say little."]}, "run_times": {"this_property": ["r²SCAN+rVV10 single point with electric field gradients (16 atoms, 96 k-points): 17 s on 16 vCPUs (Intel Xeon).", "r²SCAN+rVV10 single point (16 atoms, 96 k-points): 28 s on 16 vCPUs (Intel Xeon).", "Together these used 12 vCPU-minutes."]}}